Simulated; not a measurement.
{"formula": "CsS3", "space_group": "P-1", "property": "electric field gradients and quadrupole couplings", "method": {"name": "r²SCAN+rVV10", "program": "dft", "known_error": "In our tests on 74 crystals, 83 quadrupole couplings of various elements lay typically 10% from the measured ones, and within 25% four times in five, though small ones can be far off."}, "notes": ["The gradients are for atoms at rest. Vzz is the tensor's principal value of largest size. A coupling is the size of eQVzz/h, for the isotope's tabulated quadrupole moment Q (Stone, IAEA, INDC(NDS)-0833, 2021). A site's number counts its element's sites in the structure's order.", "The remaining notes are on the crystal's structure and ground state.", "The gap in r²SCAN+rVV10 is typically 20 to 30% too narrow, by our tests."], "caution": "Some of these results are doubtful; see the notes after them.", "values": {"sites": {"Cs1": {"Vzz_1e21_V_per_m2": -4.13, "asymmetry": 0.74, "isotope": "133Cs", "quadrupole_coupling_size_MHz": 0.342, "highest_NQR_line_MHz": 0.069}, "Cs2": {"Vzz_1e21_V_per_m2": -5.17, "asymmetry": 0.82, "isotope": "133Cs", "quadrupole_coupling_size_MHz": 0.429, "highest_NQR_line_MHz": 0.085}, "S1": {"Vzz_1e21_V_per_m2": -25.2, "asymmetry": 0.63, "Vzz_axis": "at 89° to its shortest bond (to S)", "isotope": "33S", "quadrupole_coupling_size_MHz": 42.3, "highest_NQR_line_MHz": 22.5}, "S2": {"Vzz_1e21_V_per_m2": -25.8, "asymmetry": 0.63, "Vzz_axis": "at 89° to its shortest bond (to S)", "isotope": "33S", "quadrupole_coupling_size_MHz": 43.2, "highest_NQR_line_MHz": 23.0}, "S3": {"Vzz_1e21_V_per_m2": -24.6, "asymmetry": 0.63, "Vzz_axis": "at 89° to its shortest bond (to S)", "isotope": "33S", "quadrupole_coupling_size_MHz": 41.3, "highest_NQR_line_MHz": 22.0}, "S4": {"Vzz_1e21_V_per_m2": 27.2, "asymmetry": 0.19, "Vzz_axis": "towards a neighbouring S", "isotope": "33S", "quadrupole_coupling_size_MHz": 45.6, "highest_NQR_line_MHz": 22.9}, "S5": {"Vzz_1e21_V_per_m2": 27.8, "asymmetry": 0.19, "Vzz_axis": "towards a neighbouring S", "isotope": "33S", "quadrupole_coupling_size_MHz": 46.6, "highest_NQR_line_MHz": 23.4}, "S6": {"Vzz_1e21_V_per_m2": -24.8, "asymmetry": 0.63, "Vzz_axis": "at 90° to its shortest bond (to S)", "isotope": "33S", "quadrupole_coupling_size_MHz": 41.6, "highest_NQR_line_MHz": 22.2}}}, "structure": {"cell": {"a": 4.598, "b": 9.148, "c": 11.563, "alpha": 85.32, "beta": 84.54, "gamma": 89.32}, "sites": [["Cs", "2i", 0.0491, 0.3292, 0.403], ["Cs", "2i", 0.1024, 0.6957, 0.1128], ["S", "2i", 0.2015, 0.0097, 0.7082], ["S", "2i", 0.3598, 0.213, 0.133], ["S", "2i", 0.3604, 0.9677, 0.8712], ["S", "2i", 0.4163, 0.6078, 0.8322], ["S", "2i", 0.4702, 0.3479, 0.6468], ["S", "2i", 0.495, 0.1365, 0.5994]], "relaxed_in": "r²SCAN+rVV10", "starting_structure": "a measured one from the Crystallography Open Database"}, "ground_state": {"method": "r²SCAN+rVV10", "program": "dft", "energy_above_hull_meV_per_atom": 0, "magnetic_order": "none"}, "notes_on_the_results": {"notes": ["By Löwdin's projections, S2's p orbital along the axis of Vzz holds 1.79 electrons, and the two across it 1.14 each on average; S4's p orbital along the axis of Vzz holds 1.01 electrons, and the two across it 1.73 each on average; S5's p orbital along the axis of Vzz holds 1.00 electrons, and the two across it 1.73 each on average. These counts move charge from anions to cations, so they compare only between sites with like neighbours, and to about 0.03 electron. In our tests such counts followed large changes of a gradient, but not always those of about 10%.", "Where the asymmetry is near 1, Vzz's sign and axis say little."]}, "run_times": {"this_property": ["r²SCAN+rVV10 single point with electric field gradients (16 atoms, 84 k-points): 14 s on 16 vCPUs (AMD EPYC).", "r²SCAN+rVV10 single point (16 atoms, 84 k-points): 21 s on 16 vCPUs (AMD EPYC).", "Together these used 9.3 vCPU-minutes."]}}